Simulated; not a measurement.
{"formula": "Rb2PuO2Cl4", "space_group": "C2/m", "property": "dielectric response", "method": {"name": "r²SCAN+rVV10 finite displacements for the vibrations and the Born charges, by forces and Berry phases, and HSE06 perturbation theory for the electronic permittivity, at 0 K, in its magnetic order", "program": "dft", "known_error": "In our tests of this method on magnetic insulators in which HSE06 gave a value, most of them with a U, the electronic permittivity was typically 5% from the measured one (12 crystals, whose mean errors reached 10%), and the static one typically 7% (15, many measured at room temperature, whose mean errors reached 21%)."}, "notes": ["Perturbation theory here doesn't take r²SCAN with spin, so the electronic permittivity is HSE06's, on the same structure.", "The indices and the reflectance, at normal incidence, hold well below the gap and above the vibrations, and the polarisability is by Clausius and Mossotti's relation. A single permittivity is a mean over directions, and the single index and the reflectance follow from the mean electronic permittivity. The principal indices are listed lowest first, and the birefringence is their spread.", "Tensors have x along a and y in the plane of a and b, and a Born tensor is that of the atom at its site's listed position, with a row for each direction of the field.", "The listed frequencies are harmonic, at Γ and transverse, with each degenerate set given once. Stability away from Γ wasn't calculated.", "The values leave out spin–orbit coupling.", "The remaining notes are on the crystal's structure and ground state.", "A partly filled 5f shell has several states in r²SCAN, and a calculation can end in one that is up to 0.1 eV per atom above the lowest, with another gap and another ranking of the magnetic orders.", "r²SCAN puts the filled 5f levels of plutonium too high and the empty ones too low, so the real gap may be much wider than r²SCAN's, as it was by 1.5 to 2 eV in our tests of three dioxides.", "r²SCAN+rVV10 can choose the wrong magnetic order, or give one to a crystal that really has none."], "caution": "Some of these results are doubtful; see the notes after them.", "structure": {"cell": {"a": 11.221, "b": 7.511, "c": 5.533, "beta": 98.17}, "sites": [["Rb", "4i", 0.3407, 0, 0.695], ["Pu", "2a", 0, 0, 0], ["O", "4i", 0.1174, 0, 0.2428], ["Cl", "8j", 0.1079, 0.2582, 0.7826]], "relaxed_in": "r²SCAN+rVV10", "starting_structure": "a measured one from the Crystallography Open Database"}, "values": {"static_permittivity": 5.41, "electronic_permittivity": 2.77, "ionic_permittivity": 2.64, "refractive_index": 1.66, "principal_refractive_indices": [1.604, 1.675, 1.713], "birefringence": 0.109, "reflectance_below_the_gap": 0.062, "electronic_polarisability_Å3_per_formula_unit": 20.5, "static_permittivity_tensor": [[5.19, 0, -0.05], [0, 6.17, 0], [-0.05, 0, 4.86]], "electronic_permittivity_tensor": [[2.7, 0, -0.12], [0, 2.93, 0], [-0.12, 0, 2.67]], "born_charges_e": [{"site": "Rb", "mean": 1.29, "tensor": [[1.31, 0, -0.03], [0, 1.29, 0], [-0.01, 0, 1.29]]}, {"site": "Pu", "mean": 3.58, "tensor": [[3.51, 0, 0.27], [0, 3.71, 0], [0.17, 0, 3.51]]}, {"site": "O", "mean": -0.94, "tensor": [[-1.11, 0, -0.77], [0, -0.41, 0], [-0.77, 0, -1.29]]}, {"site": "Cl", "mean": -1.07, "tensor": [[-0.98, -0.35, 0.33], [-0.43, -1.37, 0.38], [0.35, 0.34, -0.88]]}], "infrared_active_frequencies_cm-1": [66, 67, 75, 118, 119, 121, 125, 236, 245, 300, 304, 947], "permittivity_that_each_adds": [0.53, 0.47, 0.17, 0.28, 0.25, 0.31, 0.0, 0.28, 0.22, 0.04, 0.05, 0.04], "other_optical_frequencies_cm-1": [51, 64, 66, 80, 96, 113, 137, 151, 203, 222, 258, 834], "highest_polar_longitudinal_frequency_cm-1": 971}, "ground_state": {"method": "r²SCAN+rVV10", "program": "dft", "energy_above_hull_meV_per_atom": 0, "magnetic_order": "antiferromagnetic"}, "notes_on_the_results": {"notes": ["Of the 2.64 that the ions add to the mean permittivity, 0.53 comes from the vibration at 66 cm⁻¹ (kinetic energy 64% Rb and 31% Pu), 0.47 from that at 67 cm⁻¹ (63% Rb and 24% Pu) and 0.31 from that at 121 cm⁻¹ (81% Cl). The polar vibrations' mean frequency, weighted by what each adds and taken over inverse squares, is 90 cm⁻¹.", "The lowest optical vibration's kinetic energy is 64% Rb, 24% Cl and 12% O, and the highest one's 88% O and 12% Pu.", "Where the gap without exact exchange is narrow or closed, as it is here, HSE06's electronic permittivity can be far off.", "The structure's symmetry forbids piezoelectricity.", "For comparison, the crystal was relaxed again and calculated wholly in PBEsol, with a U of 4 eV on Pu, without dispersion forces. Its volume there is 4.8% larger. Its gap on the k-mesh is then 2.00 eV. That gives a mean electronic permittivity of 2.83 and no firm static one, with the lowest vibration at 123i cm⁻¹. That relaxation, and any run in PBEsol with phonons or Berry phases, count in this record's times, but not in its values.", "The remaining notes are on the crystal's structure and ground state.", "The ground state's moments on plutonium are the spins alone, without the orbital moments that spin–orbit coupling brings. The real moments on plutonium, and their order, may be quite different, or they may vanish."]}, "run_times": {"this_property": ["r²SCAN+rVV10 finite-difference Γ-point phonons with their ground state (18 atoms, 48 k-points, spin-polarised): 2.5 h on 16 vCPUs (AMD EPYC).", "r²SCAN+rVV10 single point with Berry-phase polarisation, 17 runs (18 atoms, 5×5×5 k-mesh, spin-polarised): 3.3 to 7.9 min each on 16 vCPUs (AMD EPYC), summing to 94 min.", "HSE06 single point (18 atoms, 18 k-points, spin-polarised): 6.8 min on 16 vCPUs (AMD EPYC).", "HSE06 DFPT permittivity and Born charges with their ground state (18 atoms, 18 k-points, spin-polarised): 19 min on 32 vCPUs (AMD EPYC).", "PBEsol+U single point, 4 runs (18 atoms, spin-polarised): from 11 s (16 k-points, light settings) to 40 s (24 k-points) on 4 vCPUs (AMD EPYC), summing to 87 s.", "PBEsol+U single point, 2 runs (18 atoms, spin-polarised): 24 s (96 k-points) and 51 s (24 k-points) on 16 vCPUs (AMD EPYC).", "PBEsol+U search for the lowest filling of the orbitals, 2 runs (18 atoms, spin-polarised, light settings): 12 s (2×2×2 k-mesh) and 4.8 min (9 k-points) on 4 vCPUs (AMD EPYC).", "PBEsol+U relaxation, 2 runs (18 atoms, 24 k-points, spin-polarised): 17 s (2 steps) and 51 s (8 steps) on 16 vCPUs (AMD EPYC).", "PBEsol+U single point with band energies, 2 runs (18 atoms, 96 k-points, spin-polarised): 27 s (bands at 65 k-points) and 27 s (bands at 48 k-points) on 16 vCPUs (AMD EPYC).", "PBEsol+U DFPT Γ-point phonons, permittivity and Born charges with their ground state (18 atoms, 32 k-points, 64-point k-mesh for the field's response in a reduced basis, spin-polarised): 28 min on 16 vCPUs (AMD EPYC).", "Together these used 86 vCPU-hours."]}}